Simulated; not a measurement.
{"formula": "CsSr2Nb3O10", "space_group": "P4/mmm", "property": "band gap under pressure", "method": {"name": "r²SCAN, from cells of slightly less and more volume with the shape and atoms relaxed, at 0 K", "program": "dft", "known_error": "In our tests of r²SCAN on nine mostly stiff crystals without moments, the gap's dE/d ln V was on average 1.0 eV from the measured one and its dE/dP 7 meV per GPa, though a soft crystal's error per GPa can be many times that."}, "notes": ["The remaining notes are on the crystal's structure and ground state.", "The gap in r²SCAN is typically 20 to 30% too narrow, by our tests."], "caution": "Some of these results are doubtful; see the notes after them.", "values": {"gap_slope_with_pressure_meV_per_GPa": -4.1, "gap_slope_with_log_volume_eV": 0.36, "least_direct_gap_slope_with_log_volume_eV": null, "hydrostatic_bulk_modulus_GPa": 87.2}, "structure": {"cell": {"a": 3.944, "c": 15.415}, "sites": [["Cs", "1a", 0, 0, 0], ["Sr", "2g", 0, 0, 0.3562], ["Nb", "1d", 0.5, 0.5, 0.5], ["Nb", "2h", 0.5, 0.5, 0.2178], ["O", "2e", 0, 0.5, 0.5], ["O", "2h", 0.5, 0.5, 0.1036], ["O", "2h", 0.5, 0.5, 0.3736], ["O", "4i", 0, 0.5, 0.2443]], "relaxed_in": "r²SCAN", "starting_structure": "a calculated one from the Materials Project"}, "ground_state": {"method": "r²SCAN", "program": "dft", "energy_above_hull_meV_per_atom": 0, "band_gap_eV": 1.97, "magnetic_order": "none"}, "notes_on_the_results": {"notes": ["With 2% less and more volume (steps of 0.02 in ln V), and the shape and atoms relaxed, the pressure changes by +1.86 and −1.63 GPa, which is a bulk modulus of 87.2 GPa. Each 1% of volume changes a by 0.16% and c by 0.69%.", "The r²SCAN gap changes by −9 meV when squeezed and by +5 meV when stretched, so dE/d ln V is 0.36 eV and dE/dP is −4.1 meV per GPa. The two sides differ, so that slope is rough.", "The least direct gap changes by −36 meV when squeezed and by +27 meV when stretched. Those make no single slope. The squeezed side alone gives a dE/d ln V of 1.80 eV and the stretched side 1.33, and neither counts as a result.", "A slope of under 1 eV in the volume is within the method's error, so even its sign is unsure."]}, "run_times": {"this_property": ["r²SCAN relaxation in a fixed cell, 5 runs (16 atoms, 196 k-points): from 13 s (4 steps) to 25 s (7 steps) on 16 vCPUs (AMD EPYC), summing to 86 s.", "r²SCAN single point with band energies, 3 runs (16 atoms, bands at 30 k-points): from 18 s (32 k-points) to 20 s (36 k-points) on 4 vCPUs (Intel Xeon), summing to 56 s.", "Together these used 27 vCPU-minutes."]}}